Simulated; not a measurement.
{"formula": "Ba2MnInSe5", "space_group": "Cmc2_1", "property": "relaxed structure and formation energy", "method": {"name": "r²SCAN+rVV10", "program": "dft"}, "notes": ["A learned potential took the relaxation's first steps, and DFT finished it. No distortion of lower symmetry was looked for, except any that an order of spins or orbitals brings, so the crystal may be unstable against one.", "The hull is built from a list of measured and predicted phases of these elements, in the same method. Most of those were relaxed by a learned potential and then loosely by DFT, which in a few left the potential's cell as it was.", "In our tests the cohesive energies of 22 transition metals missed by 0.4 eV per atom on average, and a compound carries its elements' errors in proportion.", "The states at the Fermi level are averaged over about 0.1 eV.", "A label such as Ba1 counts that element's sites, in the structure's order.", "Our list of phases has no other structure of this formula, so none was compared.", "Without a U, r²SCAN+rVV10 can turn an insulating sulfide or selenide with moments into a metal, as r²SCAN did GaV₄S₈ in our tests, though most such metals had no gap in HSE06 either.", "r²SCAN+rVV10 can give a metal moments that are too large, or that the real one lacks, and can choose the wrong order."], "values": {"formation_energy_eV_per_atom": -1.441, "energy_above_hull_meV_per_atom": 80, "cohesive_energy_eV_per_atom": 4.11, "band_gap_eV": 0.0, "states_at_fermi_level_per_eV_per_atom": 0.29, "unenhanced_sommerfeld_coefficient_mJ_per_K2_per_mol_of_atoms": 0.69, "density_g_per_cm3": 5.47, "volume_Å3_per_atom": 28.31, "magnetic_order": "ferromagnetic", "kind_of_order_is_decided_in_this_method": true, "net_moment_μB_per_formula_unit": 4.0, "dimensions_of_bonding": 3, "is_polar": true, "nearest_neighbours_Å": {"Mn–Se": 2.4, "In–Se": 2.63, "Ba–Se": 3.23}, "neighbours": {"Ba1 and Ba2": "8 Se at 3.23 to 3.92 Å [more Se from 4.33 Å]", "Mn": "4 Se (1 at 2.40, 2 at 2.46 and 1 at 2.50 Å) [MnSe₄ tetrahedron, angles 100 to 118°]", "In": "6 Se at 2.63 to 3.07 Å [InSe₆ octahedron, uneven bonds, angles 82 to 100°]", "Se1": "2 Mn at 2.46 Å (118° apart), 1 In at 3.07 Å and 2 Ba at 3.71 and 3.92 Å", "Se2": "2 In at 2.76 Å (100° apart) and 3 Ba (2 at 3.26 and 1 at 3.27 Å)", "Se3": "1 Mn at 2.50 Å, 2 In at 2.88 Å and 3 Ba (2 at 3.47 and 1 at 3.58 Å)", "Se4": "1 In at 2.63 Å and 4 Ba (2 at 3.23 and 2 at 3.24 Å)", "Se5": "1 Mn at 2.40 Å and 4 Ba (2 at 3.23 and 2 at 3.24 Å)"}, "shortest_distances_of_other_pairs_Å": {"Mn–In": 3.73, "Ba–Mn": 3.99}, "lowest_mixture_of_other_formulas": [{"formula": "Ba2In2Se5", "space_group": "Pbca", "share_of_atoms": 0.5, "formation_energy_eV_per_atom": -1.519, "structure_is_from": "the Materials Project"}, {"formula": "Ba2MnSe3", "space_group": "Pnma", "share_of_atoms": 0.333, "formation_energy_eV_per_atom": -1.942, "structure_is_from": "the Materials Project"}, {"formula": "MnSe2", "space_group": "P-3m1", "share_of_atoms": 0.167, "formation_energy_eV_per_atom": -0.685, "structure_is_by_analogy": true}], "energy_above_that_mixture_meV_per_atom": 80}, "structure": {"cell": {"a": 4.217, "b": 18.743, "c": 12.894}, "sites": [["Ba", "4a", 0, 0.1183, 0], ["Ba", "4a", 0, 0.1271, 0.3726], ["Mn", "4a", 0, 0.4402, 0.2517], ["In", "4a", 0, 0.2121, 0.6631], ["Se", "4a", 0, 0.0487, 0.6545], ["Se", "4a", 0, 0.2921, 0.0253], ["Se", "4a", 0, 0.3131, 0.3111], ["Se", "4a", 0, 0.3515, 0.6851], ["Se", "4a", 0, 0.5, 0.4162]], "relaxed_in": "r²SCAN+rVV10", "before_relaxation": {"source": "a calculated one from the Alexandria database", "space_group": "Cmc2_1", "cell": {"a": 4.296, "b": 19.083, "c": 13.094}, "sites": [["Ba", "4a", 0, 0.1196, 0], ["Ba", "4a", 0, 0.1257, 0.3713], ["Mn", "4a", 0, 0.4357, 0.2635], ["In", "4a", 0, 0.2118, 0.6614], ["Se", "4a", 0, 0.056, 0.6735], ["Se", "4a", 0, 0.2922, 0.0241], ["Se", "4a", 0, 0.3114, 0.313], ["Se", "4a", 0, 0.3505, 0.6847], ["Se", "4a", 0, 0.5, 0.4204]]}}, "notes_on_the_results": {"notes": ["Through its 8 Se, Ba1 shares faces with 3 Ba, edges with 3 Ba, 2 Mn and 3 In, and corners with 4 Ba, 2 Mn and 3 In. Through its 8 Se, Ba2 shares faces with 3 Ba and 1 In, edges with 3 Ba and 2 In, and corners with 4 Ba, 5 Mn and 2 In. Through its 4 Se, Mn shares edges with 2 Ba and 2 In, and corners with 7 Ba and 2 Mn (Mn–Se–Mn 118°). Through its 6 Se, In shares a face with 1 Ba, edges with 5 Ba, 2 Mn and 2 In, and corners with 5 Ba.", "The formation energy is relative to bcc Ba, antiferromagnetic δ-Mn (lower in r²SCAN+rVV10 than its usual form), fcc In and trigonal Se.", "The MnSe₂ in the mixture lies 50 meV per atom below a measured form, which is in space group Pa-3 (COD 1010097).", "It has no gap, as the valence and conduction bands overlap, by at least 0.63 eV."], "on_the_method": {"known_error": "On compounds with a large volume per atom in our tests, it missed measured formation enthalpies by 0.06 eV per atom and volumes by 1.7% on average. Its competing phases and elements may have used any of our builds. Put on one zero, their energies agreed within 0.13 meV per atom in nine of ten, but about one magnetic run in fifty ended in another state."}}, "run_times": {"relaxation_and_ground_state": ["The learned potential PET-OMat, first guess at the structure, which DFT may not use (18 atoms): 8 s on 4 vCPUs (Intel Xeon).", "r²SCAN+rVV10 single point (18 atoms, 20 k-points, spin-polarised): 40 s on 4 vCPUs (AMD EPYC).", "r²SCAN+rVV10 single point, 14 runs (spin-polarised): from 26 s (18 atoms, 80 k-points, light settings) to 2.4 min (72 atoms, 40 k-points, light settings) on 16 vCPUs (AMD EPYC), summing to 14 min.", "r²SCAN+rVV10 relaxation (18 atoms, 80 k-points, spin-polarised, 8 steps): 84 s on 16 vCPUs (AMD EPYC).", "r²SCAN+rVV10 single point with band energies, 4 runs (18 atoms, 192 k-points, spin-polarised): from 69 s (bands at 16 k-points) to 2.6 min (bands at 98 k-points) on 16 vCPUs (AMD EPYC), summing to 6.5 min.", "Together these used 5.9 vCPU-hours."]}}